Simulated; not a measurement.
{"formula": "Ba2Pd3Ag", "space_group": "R-3m", "property": "plasma frequency and Fermi velocity", "method": {"name": "r²SCAN", "program": "The DFT code and BoltzTraP2 26.3.1", "known_error": "In our tests on 28 metals, its plasma frequencies missed the measured ones by 13% in the median and were mostly too high, most of all in the magnets Fe and FeSn, at 1.7 and 2.6 times the measured."}, "notes": ["BoltzTraP2 interpolated the bands from 189 irreducible k-points. The sums over the Fermi surface are at 300 K, without spin–orbit coupling. The plasma frequency is Drude's, unscreened. All electrons are taken to have one mean free path λ, which isn't calculated. Correlations that make electrons heavier are left out."], "structure": {"cell": {"a": 5.832, "c": 13.685}, "sites": [["Ba", "6c", 0, 0, 0.3743], ["Pd", "9d", 0.5, 0, 0.5], ["Ag", "3a", 0, 0, 0]], "relaxed_in": "r²SCAN", "starting_structure": "a calculated one from the Alexandria database"}, "values": {"plasma_frequency_eV": 3.44, "rms_fermi_velocity_1e5_m_per_s": 4.11, "resistivity_times_mean_free_path_1e-16_ohm_m2": 18.5, "lowest_plasma_frequency_eV": 3.32, "highest_plasma_frequency_eV": 3.67, "resistivity_times_mean_free_path_along_best_axis_1e-16_ohm_m2": 17.3, "resistivity_times_mean_free_path_along_worst_axis_1e-16_ohm_m2": 19.2}, "ground_state": {"method": "r²SCAN", "program": "dft", "energy_above_hull_meV_per_atom": 39, "magnetic_order": "none"}, "notes_on_the_results": {"notes": ["The plasma frequency is 3.32 eV in the ab plane and 3.67 along c, with a root mean square of 3.44. On their own k-mesh, these sums have 0.60 states per eV and atom at the Fermi level.", "The resistivity times λ is 19.2 × 10⁻¹⁶ Ω m² in the ab plane and 17.3 along c, with a harmonic mean of 18.5."]}, "run_times": {"this_property": ["r²SCAN single point with band energies, 2 runs (6 atoms, 7×7×7 k-mesh): 13 s (bands at 65 k-points) and 27 s (bands at 189 k-points) on 4 vCPUs (AMD EPYC).", "r²SCAN single point with band energies (6 atoms, 7×7×7 k-mesh, bands at 320 k-points): 14 s on 16 vCPUs (AMD EPYC).", "BoltzTraP2, band interpolation and Boltzmann transport, 2 runs (6 atoms, 4 bands): 5 s (189 irreducible k-points) and 6 s (65 irreducible k-points) on 4 vCPUs (AMD EPYC).", "Together these used 7.1 vCPU-minutes."]}}